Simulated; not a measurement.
{"formula": "K5MnCl8", "space_group": "Cmmm", "property": "relaxed structure and formation energy", "method": {"name": "r²SCAN+U+rVV10 (U = 1.7 eV on Mn)", "program": "dft", "known_error": "On oxides and halides with a U in our tests, it missed measured formation enthalpies by 0.03 eV per atom and volumes by 2% on average. Its competing phases and elements may have used any of our builds. Put on one zero, their energies agreed within 0.13 meV per atom in nine of ten, but about one magnetic run in fifty ended in another state."}, "notes": ["A learned potential took the relaxation's first steps, and DFT finished it. No distortion of lower symmetry was looked for, except any that an order of spins or orbitals brings, so the crystal may be unstable against one.", "The hull is built from a list of measured and predicted phases of these elements, in the same method. Most of those were relaxed by a learned potential and then loosely by DFT, which in a few left the potential's cell as it was.", "The energies of the metals with a U, and of O₂, F₂ and Cl₂, each have a shift that is fitted to measured formation enthalpies.", "A label such as K1 counts that element's sites, in the structure's order.", "The formation energy is relative to bcc K, Mn's fitted energy and Cl₂'s fitted energy.", "Our list of phases has no other structure of this formula, so none was compared.", "In our tests on five chlorides and bromides, the gap in r²SCAN with a U was up to 1.5 eV too narrow.", "r²SCAN+U+rVV10 can choose the wrong magnetic order, or give one to a crystal that really has none."], "caution": "Some of these results are doubtful; see the notes after them.", "values": {"formation_energy_eV_per_atom": -1.938, "energy_above_hull_meV_per_atom": 50, "band_gap_eV": 0.9, "gap_is_direct": false, "least_direct_gap_eV": 0.91, "density_g_per_cm3": 1.92, "volume_Å3_per_atom": 33.04, "magnetic_order": "ferromagnetic", "kind_of_order_is_decided_in_this_method": false, "net_moment_μB_per_formula_unit": 4.0, "dimensions_of_bonding": 3, "is_polar": false, "nearest_neighbours_Å": {"Mn–Cl": 2.33, "K–Cl": 3.04}, "neighbours": {"K1": "6 Cl (2 at 3.04 and 4 at 3.14 Å)", "K2": "6 Cl (2 at 3.07, 2 at 3.08 and 2 at 3.17 Å) [KCl₆ octahedron, angles 68 to 104°]", "Mn": "6 Cl (4 at 2.33 and 2 at 2.63 Å) [MnCl₆ octahedron, uneven bonds]", "Cl1": "5 K (1 at 3.04 and 4 at 3.08 Å)", "Cl2": "1 Mn at 2.63 Å and 4 K at 3.07 Å", "Cl3": "1 Mn at 2.33 Å and 3 K (1 at 3.14 and 2 at 3.17 Å)"}, "lowest_mixture_of_other_formulas": [{"formula": "K4MnCl6", "space_group": "R-3c", "share_of_atoms": 0.393, "formation_energy_eV_per_atom": -2.097, "structure_is_by_analogy": true}, {"formula": "K2MnCl6", "space_group": "Fm-3m", "share_of_atoms": 0.321, "formation_energy_eV_per_atom": -1.639, "structure_is_from": "the Materials Project"}, {"formula": "KCl", "space_group": "Fm-3m", "share_of_atoms": 0.286, "formation_energy_eV_per_atom": -2.232, "structure_is_from": "the Materials Project"}], "energy_above_that_mixture_meV_per_atom": 50}, "structure": {"cell": {"a": 8.676, "b": 12.358, "c": 8.627}, "sites": [["K", "2a", 0, 0, 0], ["K", "8m", 0.25, 0.25, 0.2537], ["Mn", "2d", 0, 0, 0.5], ["Cl", "4i", 0, 0.246, 0], ["Cl", "4j", 0, 0.2125, 0.5], ["Cl", "8o", 0.191, 0, 0.3097]], "relaxed_in": "r²SCAN+U+rVV10 (U = 1.7 eV on Mn)", "before_relaxation": {"source": "a calculated one, made by putting other elements into a structure from the Materials Project or the Crystallography Open Database and relaxing it with the learned potential PET-OMat", "space_group": "Cmmm", "cell": {"a": 8.902, "b": 12.784, "c": 8.762}, "sites": [["K", "2a", 0, 0, 0], ["K", "8m", 0.25, 0.25, 0.2549], ["Mn", "2d", 0, 0, 0.5], ["Cl", "4i", 0, 0.2427, 0], ["Cl", "4j", 0, 0.2082, 0.5], ["Cl", "8o", 0.1847, 0, 0.3139]]}}, "notes_on_the_results": {"notes": ["Another state ties with parallel spins, which are shown by convention.", "The magnetic order is undecided, since the lowest states are too close to rank with confidence. The spins lie 7.5 Å or more apart and hardly couple, so they would be paramagnetic at all but the lowest temperatures.", "Occupations of the d shells' natural orbitals, out of 1 for each spin, with U = 1.7 eV on Mn: Mn, majority 1.00 × 3, 0.99, 0.60 and minority 0.24, 0.15, 0.06, 0.05 × 2.", "The electrons with a U may settle in several states, and this is the lowest that a search found in this cell.", "The band gap is indirect, from the zone-boundary point k = (0, 0, 0.5) to the zone-boundary point k = (0.5, 0.5, 0.5). Both edges of the gap belong to the majority spin. The least direct gap within one spin lies at a point near k = (0.4, 0, 0.5). Here k is in the reciprocal axes of the conventional cell."]}, "run_times": {"relaxation_and_ground_state": ["The learned potential PET-OMat, first guess at the structure, which DFT may not use (14 atoms): 10 s on 4 vCPUs (AMD EPYC).", "r²SCAN+U+rVV10 single point, 6 runs (14 atoms, spin-polarised): from 16 s (16 k-points, light settings) to 29 s (36 k-points, light settings) on 4 vCPUs (Intel Xeon), summing to 2.2 min.", "r²SCAN+U+rVV10 single point, 8 runs (spin-polarised): from 16 s (28 atoms, 18 k-points, light settings) to 34 s (28 atoms, 45 k-points) on 16 vCPUs (Intel Xeon), summing to 2.7 min.", "r²SCAN+U+rVV10 search for the lowest filling of the orbitals, 2 runs (14 atoms, 8 k-points, spin-polarised, light settings): 40 to 47 s each on 4 vCPUs (Intel Xeon).", "r²SCAN+U+rVV10 relaxation, 2 runs (14 atoms, spin-polarised): 9 s (48 k-points, 2 steps) and 15 s (3×3×3 k-mesh, 6 steps) on 16 vCPUs.", "r²SCAN+U+rVV10 single point with band energies, 2 runs (14 atoms, 90 k-points, spin-polarised): 16 s (bands at 73 k-points) and 36 s (bands at 27 k-points) on 16 vCPUs.", "Together these used 79 vCPU-minutes."]}}